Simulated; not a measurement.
{"material": "amorphous SiO₂/largely crystalline HfO₂ with an oxide layer of 50% Al and 50% Ta", "family": "dipole layers between amorphous silica and largely crystalline hafnia", "design": {"dopant": "Ta", "codopant": "Al", "share": 50}, "added_cations_1e14_per_cm2": {"Al": 3.63, "Ta": 3.63}, "method": "Learned potentials made this structure. NEP89 quenched the two films, and PET-MAD relaxed them, and then, with every mass set to 25 u, melted the middle of the stack at 5000 K, held it at 3200 K for 4.5 ps, cooled it to 1400 K in 9 ps and then to 100 K, and relaxed it. r²SCAN at 500 eV (PAW, Γ point, dipole correction) then relaxed it for up to 12 steps, towards 0.12 eV/Å. Atoms tagged 0 stayed where the potentials put them, and those tagged 2 moved as one body. The undoped stacks' and crystalline oxides' values were calculated beforehand in the DFT code, with the same PAW files. A threshold shift is the vacuum step of a blank, which is the same stack with a layer of HfO₂, less this stack's.", "check_against_measurements": "This method missed its check: for six elements, differences between mean shifts were 0.32 V off, where 0.25 was allowed and predicting no change gives 0.44. That supports a large change's direction, and not its size. The other quantities are unchecked. Measured with Al alone, in other stacks: +40 mV for each 10¹⁴/cm² (Suarez-Segovia et al., IEEE Electron Device Letters), and +0.12 V for 0.56 nm of its oxide (Zheng et al., IEEE Transactions on Electron Devices, 2022).", "limits": "There is no silicon channel, gate metal or fixed charge, and the layer was put at the interface by hand. The potentials have no explicit long-range electrostatics. PET-MAD's energies favour large dipoles more than r²SCAN's do, so it probably exaggerates differences between layers. The slab's free faces can set its gap. The melt's height is fixed by an assumed volume for each oxide, which the added thickness mostly repeats.", "note": "This is one small glass. Its step scatters from glass to glass by 0.6 to 1.2 V, depending on the layer, so only the mean of many is a prediction. A state's shares are as the DFT code divides it among the atoms, and another division would give other shares.", "zero_of_the_shifts": "The blank only adds HfO₂ to HfO₂, which should shift nothing, yet its vacuum step lies 0.26 ± 0.05 V from that of the stack with no layer, for an unknown cause. So the zero of these shifts is unsure by about that much, and those from the blank were mostly more negative than the measured ones.", "threshold_shift_of_all_cells_V": {"mean": 0.101, "standard_error": 0.066, "cells": 125, "mean_from_the_stack_with_no_layer": 0.368}, "r2SCAN": {"vacuum_step_hafnia_less_silica_eV": -1.667, "slab_gap_eV": 3.863, "highest_filled_state_shares": {"O": 0.95, "Si": 0.03, "Hf": 0.0, "Al": 0.01, "Ta": 0.01}, "lowest_empty_state_shares": {"O": 0.38, "Si": 0.0, "Hf": 0.26, "Al": 0.01, "Ta": 0.35}, "threshold_shift_V": 0.699, "largest_force_left_eV_per_angstrom": 0.095, "dopants": {"Al": {"effective_coordination_number": 4.04, "oxygen_bond_angstrom": 1.767, "share_of_its_oxygens_on_Si": 0.23, "share_of_its_oxygens_on_Hf": 0.31}, "Ta": {"effective_coordination_number": 4.53, "oxygen_bond_angstrom": 1.897, "share_of_its_oxygens_on_Si": 0.17, "share_of_its_oxygens_on_Hf": 0.5}}, "Si_O_Si_bridges": 45, "oxygens_on_one_Si": 6, "O_O_bonds": 0}, "structure_from_the_learned_potentials": {"cell_angstrom": [10.5, 10.5, 29.0], "elements": "O O O Si O O Si O O Si Si Si O O Si Si O Si O Si O Si Si Si O O Si O Si O O O Si Si O O Si O O Si O O Si O O O O O O O O O O Si O Si Si O O Si O O O O O O O O Si O O O O Hf Hf O O O O O O O O Hf Hf O O Hf O O O Hf O O O O Hf Hf O O O O Hf O Hf O O O Hf O Hf Hf O O O O O Hf Hf Hf O O O Hf Hf O O Hf O Hf O O O Hf O Hf O O O O Hf O Hf O O O O Al O O O Al O Ta O O Ta Ta O Ta O O Al Al O O O O", "tags": "011011110011110001000010000011011101011110111101000011001110011110001010212112212221211212111111112222111222212212111221122122111222221121122211111111111111111111111111", "positions_angstrom": [[9.99, 1.163, 5.262], [6.882, 1.28, 10.678], [4.59, 8.902, 13.178], [6.334, 0.602, 7.052], [10.302, 8.548, 9.251], [7.431, 5.263, 12.223], [8.213, 3.951, 11.711], [1.242, 2.491, 15.907], [8.33, 4.993, 7.754], [7.31, 4.896, 9.019], [0.406, 1.602, 9.03], [4.544, 8.628, 9.802], [8.178, 9.396, 10.504], [0.715, 2.616, 10.301], [10.016, 8.405, 7.643], [2.273, 7.023, 6.872], [2.165, 5.665, 5.974], [7.636, 6.611, 11.337], [5.89, 4.426, 8.338], [10.462, 2.546, 6.051], [2.137, 4.033, 8.043], [7.879, 7.685, 5.829], [3.868, 3.258, 10.871], [8.198, 4.75, 6.138], [9.816, 9.944, 7.142], [5.176, 10.099, 6.5], [4.969, 8.501, 6.722], [7.59, 0.715, 6.033], [6.276, 1.991, 11.987], [7.127, 6.306, 9.807], [8.616, 7.689, 7.266], [5.315, 3.251, 11.569], [10.494, 5.678, 11.376], [9.776, 9.667, 10.355], [2.608, 6.528, 8.397], [7.93, 3.836, 10.094], [9.007, 10.452, 5.817], [9.804, 4.278, 11.888], [3.508, 4.638, 10.112], [6.968, 10.333, 10.011], [3.863, 1.91, 9.908], [3.49, 7.952, 6.277], [5.086, 7.575, 12.383], [9.276, 6.775, 11.246], [9.786, 0.618, 9.609], [5.474, 0.967, 12.921], [8.546, 9.016, 5.065], [0.57, 1.902, 13.038], [6.987, 0.029, 8.417], [0.841, 7.789, 6.921], [8.214, 6.169, 5.295], [1.482, 3.083, 5.69], [4.334, 7.469, 10.912], [2.852, 0.619, 9.879], [6.249, 7.796, 5.984], [5.566, 3.624, 6.939], [2.27, 5.167, 9.21], [5.638, 9.586, 10.47], [1.794, 0.847, 8.692], [2.477, 4.132, 6.458], [10.492, 2.224, 7.634], [7.643, 2.705, 12.577], [3.266, 9.594, 9.664], [2.135, 0.73, 11.338], [2.681, 3.158, 12.015], [5.664, 2.043, 7.252], [4.088, 3.887, 6.311], [4.992, 8.235, 8.311], [1.435, 2.166, 11.701], [6.736, 4.058, 5.891], [0.907, 5.454, 10.061], [9.41, 3.754, 5.708], [3.597, 0.354, 21.921], [8.814, 0.265, 19.675], [2.185, 5.611, 22.406], [2.517, 1.919, 20.08], [5.185, 0.945, 18.672], [8.806, 2.112, 23.886], [8.807, 9.108, 23.887], [2.5, 0.203, 18.065], [1.07, 0.362, 22.121], [6.321, 3.863, 22.121], [0.748, 9.112, 23.933], [8.544, 6.996, 16.408], [10.101, 0.361, 23.513], [9.864, 6.612, 18.006], [3.485, 2.617, 17.293], [2.186, 9.111, 22.406], [4.08, 1.886, 14.916], [8.806, 5.613, 23.888], [10.156, 9.216, 16.858], [8.942, 3.957, 19.837], [0.075, 0.855, 18.747], [0.232, 8.707, 14.061], [10.094, 5.644, 20.304], [4.718, 6.304, 13.282], [3.201, 7.423, 19.782], [8.607, 10.274, 16.117], [8.849, 7.356, 21.929], [3.556, 9.109, 23.879], [8.849, 0.357, 21.93], [0.747, 2.112, 23.934], [5.208, 1.425, 16.756], [4.81, 6.372, 16.368], [0.95, 9.403, 18.309], [6.322, 0.364, 22.121], [3.596, 3.858, 21.923], [1.068, 3.861, 22.118], [4.849, 7.361, 23.508], [10.135, 6.261, 15.365], [7.437, 9.112, 22.414], [2.184, 2.112, 22.406], [4.779, 8.766, 19.651], [5.995, 2.112, 23.934], [2.223, 5.767, 20.302], [3.494, 4.548, 15.397], [7.129, 1.686, 16.013], [4.848, 0.36, 23.506], [10.101, 3.861, 23.512], [1.644, 2.183, 18.308], [10.094, 9.02, 19.766], [1.071, 7.36, 22.12], [6.322, 7.363, 22.123], [0.962, 5.579, 18.743], [4.849, 3.861, 23.507], [5.996, 5.611, 23.935], [4.717, 6.093, 18.969], [6.211, 7.377, 19.619], [2.542, 7.14, 14.938], [7.436, 2.112, 22.413], [3.554, 2.109, 23.876], [3.556, 5.612, 23.878], [0.749, 5.61, 23.933], [10.101, 7.36, 23.512], [8.318, 3.824, 17.947], [9.066, 7.312, 19.791], [3.598, 7.357, 21.921], [8.126, 2.125, 20.232], [2.296, 9.204, 20.259], [8.846, 3.86, 21.93], [7.436, 5.612, 22.415], [5.996, 9.114, 23.934], [3.734, 0.25, 19.756], [1.865, 7.515, 18.294], [4.864, 10.179, 15.764], [9.199, 3.298, 15.184], [9.872, 0.572, 14.714], [0.535, 10.328, 13.381], [2.301, 10.456, 13.929], [7.559, 8.904, 20.317], [5.743, 3.636, 16.981], [2.898, 2.922, 15.603], [6.702, 7.673, 12.091], [4.321, 4.88, 17.324], [7.965, 0.074, 17.972], [2.484, 4.746, 17.808], [0.854, 7.048, 14.236], [4.158, 0.046, 14.058], [7.516, 7.425, 18.204], [7.708, 3.607, 16.248], [7.491, 5.43, 15.816], [7.499, 5.753, 20.259], [3.982, 6.16, 14.807], [10.469, 2.225, 14.711], [0.976, 6.174, 12.565], [0.278, 3.603, 18.938], [10.473, 9.798, 11.776], [7.849, 8.606, 15.528]]}, "structure_after_r2SCAN": {"cell_angstrom": [10.5, 10.5, 29.0], "elements": "O O O Si O O Si O O Si Si Si O O Si Si O Si O Si O Si Si Si O O Si O Si O O O Si Si O O Si O O Si O O Si O O O O O O O O O O Si O Si Si O O Si O O O O O O O O Si O O O O Hf Hf O O O O O O O O Hf Hf O O Hf O O O Hf O O O O Hf Hf O O O O Hf O Hf O O O Hf O Hf Hf O O O O O Hf Hf Hf O O O Hf Hf O O Hf O Hf O O O Hf O Hf O O O O Hf O Hf O O O O Al O O O Al O Ta O O Ta Ta O Ta O O Al Al O O O O", "tags": "011011110011110001000010000011011101011110111101000011001110011110001010212112212221211212111111112222111222212212111221122122111222221121122211111111111111111111111111", "positions_angstrom": [[9.99, 1.163, 5.262], [6.899, 1.253, 10.67], [4.578, 8.775, 13.124], [6.334, 0.602, 7.052], [10.3, 8.525, 9.245], [7.465, 5.22, 12.24], [8.209, 3.898, 11.701], [1.266, 2.26, 15.884], [8.33, 4.993, 7.754], [7.31, 4.896, 9.019], [0.399, 1.564, 9.014], [4.553, 8.594, 9.803], [8.17, 9.36, 10.492], [0.73, 2.559, 10.29], [10.016, 8.405, 7.643], [2.273, 7.023, 6.872], [2.165, 5.665, 5.974], [7.675, 6.568, 11.355], [5.89, 4.426, 8.338], [10.462, 2.546, 6.051], [2.137, 4.033, 8.043], [7.879, 7.685, 5.829], [3.853, 3.218, 10.857], [8.198, 4.75, 6.138], [9.816, 9.944, 7.142], [5.176, 10.099, 6.5], [4.969, 8.501, 6.722], [7.59, 0.715, 6.033], [6.268, 1.937, 11.976], [7.152, 6.293, 9.826], [8.616, 7.689, 7.266], [5.294, 3.19, 11.569], [10.508, 5.59, 11.352], [9.764, 9.637, 10.336], [2.608, 6.528, 8.397], [7.901, 3.813, 10.091], [9.007, 10.452, 5.817], [9.808, 4.193, 11.857], [3.497, 4.614, 10.121], [6.965, 10.304, 10.004], [3.843, 1.878, 9.884], [3.49, 7.952, 6.277], [5.107, 7.456, 12.349], [9.316, 6.718, 11.27], [9.77, 0.593, 9.597], [5.492, 0.867, 12.881], [8.546, 9.016, 5.065], [0.59, 1.81, 13.023], [6.987, 0.029, 8.417], [0.841, 7.789, 6.921], [8.214, 6.169, 5.295], [1.482, 3.083, 5.69], [4.372, 7.394, 10.871], [2.846, 0.572, 9.856], [6.249, 7.796, 5.984], [5.566, 3.624, 6.939], [2.275, 5.159, 9.201], [5.637, 9.562, 10.474], [1.775, 0.784, 8.677], [2.477, 4.132, 6.458], [10.492, 2.224, 7.634], [7.619, 2.667, 12.584], [3.268, 9.549, 9.664], [2.149, 0.67, 11.323], [2.675, 3.098, 12.004], [5.664, 2.043, 7.252], [4.088, 3.887, 6.311], [4.992, 8.235, 8.311], [1.439, 2.097, 11.686], [6.736, 4.058, 5.891], [0.883, 5.406, 10.01], [9.41, 3.754, 5.708], [3.557, 0.069, 21.776], [8.77, -0.011, 19.524], [2.145, 5.325, 22.261], [2.468, 1.632, 19.966], [5.164, 0.69, 18.603], [8.765, 1.827, 23.741], [8.767, 8.823, 23.742], [2.46, -0.059, 17.935], [1.03, 0.076, 21.976], [6.281, 3.577, 21.976], [0.708, 8.826, 23.788], [8.507, 6.788, 16.256], [10.061, 0.075, 23.368], [9.815, 6.343, 17.864], [3.504, 2.396, 17.243], [2.146, 8.825, 22.262], [4.141, 1.724, 14.885], [8.766, 5.327, 23.743], [10.084, 8.933, 16.74], [8.894, 3.681, 19.698], [0.02, 0.584, 18.597], [0.328, 8.552, 13.972], [10.044, 5.371, 20.16], [4.737, 6.171, 13.227], [3.145, 7.138, 19.637], [8.567, 10.048, 15.979], [8.809, 7.07, 21.784], [3.516, 8.823, 23.734], [8.809, 0.071, 21.785], [0.707, 1.826, 23.789], [5.25, 1.217, 16.705], [4.824, 6.121, 16.305], [0.908, 9.126, 18.171], [6.282, 0.078, 21.976], [3.556, 3.573, 21.778], [1.028, 3.575, 21.973], [4.809, 7.075, 23.363], [10.12, 6.09, 15.235], [7.397, 8.827, 22.269], [2.144, 1.827, 22.261], [4.719, 8.486, 19.493], [5.955, 1.826, 23.79], [2.164, 5.492, 20.156], [3.498, 4.328, 15.301], [7.158, 1.47, 15.891], [4.808, 0.075, 23.362], [10.061, 3.575, 23.367], [1.602, 1.915, 18.194], [10.047, 8.748, 19.617], [1.03, 7.075, 21.975], [6.282, 7.077, 21.978], [0.906, 5.296, 18.594], [4.809, 3.575, 23.362], [5.956, 5.325, 23.79], [4.673, 5.797, 18.891], [6.173, 7.115, 19.47], [2.57, 6.933, 14.935], [7.396, 1.827, 22.268], [3.514, 1.824, 23.732], [3.516, 5.327, 23.733], [0.709, 5.324, 23.788], [10.061, 7.075, 23.367], [8.286, 3.617, 17.808], [9.023, 7.035, 19.641], [3.558, 7.071, 21.777], [8.078, 1.846, 20.086], [2.242, 8.92, 20.121], [8.806, 3.574, 21.785], [7.396, 5.326, 22.27], [5.955, 8.828, 23.789], [3.687, -0.035, 19.621], [1.82, 7.245, 18.153], [4.906, 9.989, 15.69], [9.248, 3.137, 15.126], [9.909, 0.387, 14.665], [0.58, 10.19, 13.341], [2.322, 10.352, 13.904], [7.517, 8.621, 20.172], [5.748, 3.405, 16.888], [2.914, 2.711, 15.556], [6.723, 7.616, 12.106], [4.304, 4.629, 17.248], [7.898, -0.207, 17.835], [2.44, 4.498, 17.665], [0.902, 6.883, 14.184], [4.184, -0.089, 14.004], [7.465, 7.158, 18.047], [7.695, 3.405, 16.102], [7.458, 5.219, 15.646], [7.454, 5.479, 20.112], [3.999, 5.949, 14.747], [10.49, 2.042, 14.682], [1.047, 6.017, 12.518], [0.23, 3.317, 18.812], [10.472, 9.746, 11.748], [7.815, 8.395, 15.359]]}, "run_times": ["melt and quench of 2 cells with the learned potential PET-MAD, 64 runs (168 atoms): 2,241 to 5,120 s each on 4 vCPUs (AMD EPYC, Intel Xeon).", "r²SCAN relaxation, 128 runs (168 atoms): 85 to 1,260 s each on 16 vCPUs (AMD EPYC, Intel Xeon).", "HSE06 single point, 3 runs (168 atoms): 426 to 1,190 s each on 16 vCPUs (AMD EPYC, Intel Xeon)."]}